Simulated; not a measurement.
{"formula": "Tl2InPu3O12", "space_group": "C2", "property": "refractive index and optical absorption", "method": {"name": "r²SCAN by independent particles, moved to HSE06's gap, without excitons, local fields, phonons or spin–orbit coupling", "program": "dft", "known_error": "We have no test on magnets, and in our tests on 54 other crystals with direct gaps over 1.2 eV, it missed the refractive index measured below the gap by 3% on average."}, "notes": ["Spin–orbit coupling, which is left out, splits a partly filled f shell, and may change the gap and this spectrum markedly.", "The onsets share the error of HSE06's gap. We have no test on such magnets, and in our tests on four magnetic dioxides of actinides HSE06 missed the measured gap by 0.3 eV on average.", "Coordinates of k are in the reciprocal axes of the conventional cell.", "The remaining notes are on the crystal's structure and ground state.", "A partly filled 5f shell has several states in r²SCAN, and a calculation can end in one that is up to 0.1 eV per atom above the lowest, with another gap and another ranking of the magnetic orders. An order of the 5f electrons can distort a crystal far more here than it really does: in our tests it strained a cubic one by 3.5%.", "r²SCAN puts the filled 5f levels of plutonium too high and the empty ones too low, so the real gap may be much wider than r²SCAN's, as it was by 1.5 to 2 eV in our tests of three dioxides.", "With spin–orbit coupling a gap in r²SCAN is usually too narrow, so it needn't be nearer the real one than the gap without.", "r²SCAN can choose the wrong magnetic order, or give one to a crystal that really has none."], "caution": "Some of these results are doubtful; see the notes after them.", "structure": {"cell": {"a": 12.926, "b": 7.918, "c": 7.678, "beta": 122.34}, "sites": [["Tl", "4c", 0.1827, 0, 0.4395], ["In", "2a", 0, 0.3595, 0], ["Pu", "2b", 0, 0.3555, 0.5], ["Pu", "4c", 0.2491, 0.608, 0.9989], ["O", "4c", 0.0677, 0.3482, 0.3177], ["O", "4c", 0.1193, 0.1737, 0.6718], ["O", "4c", 0.1216, 0.531, 0.673], ["O", "4c", 0.1326, 0.1608, 0.0653], ["O", "4c", 0.1336, 0.5539, 0.0673], ["O", "4c", 0.1911, 0.8585, 0.9356]], "relaxed_in": "r²SCAN", "starting_structure": "a calculated one from the Alexandria database"}, "values": {"refractive_index_at_long_wavelengths": 2.25, "electronic_permittivity": 5.08, "refractive_index_at_589_nm": 2.72, "refractive_index_at_589_nm_by_polarisation": {"at 22° from c": 2.32, "at 54° from a": 2.42, "along b": 3.3}, "birefringence_at_long_wavelengths": 0.249, "birefringence_at_589_nm": 0.973, "abbe_number": null, "onset_of_direct_absorption_at_1_per_μm_eV": 2.14, "onset_above_band_gap_eV": 0.03, "onset_of_direct_absorption_at_10_per_μm_eV": 2.22, "direct_absorption_at_589_nm_per_μm": 0, "efficiency_of_an_ideal_solar_cell_0.5_μm_thick_by_direct_absorption_percent": 19.4}, "ground_state": {"method": "r²SCAN", "program": "dft", "energy_above_hull_meV_per_atom": 139, "magnetic_order": "ferromagnetic", "kind_of_order_is_decided_in_this_method": false}, "notes_on_the_results": {"notes": ["Every transition is moved up by 1.20 eV, which makes the least direct gap 2.11 eV, as in HSE06. That is also its band gap.", "The transition across r²SCAN's least direct gap, at the zone-boundary point k = (1, 0, −0.5), is forbidden or nearly so: its Kane energy 2|p|²/m is under 0.01 eV. No transition at that point up to 3.0 eV higher has a mean Kane energy of 1 eV.", "Some polarisation reaches 1 per μm at 2.13 eV, and at 2.69 eV all of them do, a spread of 0.56 eV. The first polarisation lies along b and the last at 18° from a, 90° apart.", "Up to 9 eV, the mean ε₂, smoothed by 0.1 eV, has peaks of 2.9 at 2.3 eV, 3.8 at 3.8 eV and 5.1 at 7.0 eV.", "The mean index doesn't rise from 656 nm to 486, where it is 2.49 and 2.34, so it has no Abbe number.", "Sunlight (AM1.5G) offers 12.2 mA/cm² above the band gap of 2.11 eV, of which a film 500 nm thick on a mirror, with no reflection at its front, absorbs 11.6. With only the radiative loss of a perfect absorber with that gap, a film's efficiency would be 19.4%. That is as uncertain as the absorption near the edge.", "The shift exceeds the gap that it corrects, so the strength of the absorption near the edge is uncertain. Where that absorption is strong, the index is uncertain too, even at long wavelengths. In a magnet one shift for all transitions is crude, and those within an ion's own shell, which colour many such crystals, are missing. With Tl and Pu, spin–orbit coupling could lower the edge by anything from almost nothing to about 1.2 eV, and no value from this spectrum is corrected for that. If p, d or f levels of Tl and Pu form a band edge, spin–orbit coupling mixes them, which can brighten a weak or forbidden transition, though not one that parity forbids, and can shrink the spread between polarisations. r²SCAN misplaces the f levels of Pu, so the transitions from or to them are unreliable.", "The remaining notes are on the crystal's structure and ground state.", "The crystal's relaxation began in space group R-3m with 18 atoms in the primitive cell, and didn't keep that symmetry.", "The ground state's moments on plutonium are the spins alone, without the orbital moments that spin–orbit coupling brings. The real moments on plutonium, and their order, may be quite different, or they may vanish.", "The magnetic order is undecided, since an order that lay near or below parallel spins in rougher runs has no final run on this structure."]}, "run_times": {"this_property": ["HSE06 single point with band energies, 2 runs (18 atoms, 3×3×3 k-mesh, bands at 7 k-points, spin-polarised): 6.7 to 10 min each on 16 vCPUs (Intel Xeon).", "PBEsol+U single point, 2 runs (18 atoms, 2×2×2 k-mesh, spin-polarised): 25 to 38 s each on 4 vCPUs (Intel Xeon).", "PBEsol+U search for the lowest filling of the orbitals (18 atoms, 2×2×2 k-mesh, spin-polarised, light settings): 2.7 min on 4 vCPUs (Intel Xeon).", "r²SCAN single point with independent-particle optics, 2 runs (18 atoms, 5×5×5 k-mesh, spin-polarised): 2.4 min (1 k-point for the optics, 61 empty bands) and 12 min (102 empty bands, k·p interpolation between the k-points) on 16 vCPUs (Intel Xeon).", "Together these used 8.6 vCPU-hours."]}}